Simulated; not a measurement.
{"material": "amorphous SiO₂/largely crystalline HfO₂ with an oxide layer of 50% Dy and 50% Ra", "family": "dipole layers between amorphous silica and largely crystalline hafnia", "design": {"dopant": "Dy", "codopant": "Ra", "share": 50}, "added_cations_1e14_per_cm2": {"Dy": 3.63, "Ra": 3.63}, "method": "Learned potentials made this structure. NEP89 quenched the two films, and PET-MAD relaxed them, and then, with every mass set to 25 u, melted the middle of the stack at 5000 K, held it at 3200 K for 4.5 ps, cooled it to 1400 K in 9 ps and then to 100 K, and relaxed it. r²SCAN in our DFT code at 500 eV (PAW, Γ point, dipole correction) then relaxed it for up to 12 steps, towards 0.12 eV/Å. Atoms tagged 0 stayed where the potentials put them, and those tagged 2 moved as one body. The undoped stacks' and crystalline oxides' values were calculated beforehand in our DFT code, with the same PAW files. A threshold shift is the vacuum step of a blank, which is the same stack with a layer of HfO₂, less this stack's. The learned potential is poor for open 4f shells, so it melted Y in place of Dy, and only the DFT relaxation tells the two apart. There Dy is trivalent, with its 4f electrons held in the core, so their levels are left out of the gap.", "check_against_measurements": "This method missed its check: for six elements, differences between mean shifts were 0.32 V off, where 0.25 was allowed and predicting no change gives 0.44. That supports a large change's direction, and not its size. The other quantities are unchecked. Measured with Dy alone, in other stacks: about −0.25 V from a 1 nm cap, of which an unknown share reached the interface (Van Elshocht et al., Journal of Vacuum Science and Technology B 27, 209, 2009). No measured shift was compared for Ra.", "limits": "There is no silicon channel, gate metal or fixed charge, and the layer was put at the interface by hand. The potentials have no explicit long-range electrostatics. PET-MAD's energies favour large dipoles more than r²SCAN's do, so it probably exaggerates differences between layers. The slab's free faces can set its gap. The melt's height is fixed by an assumed volume for each oxide, which the added thickness mostly repeats.", "note": "This is one small glass. Its step scatters from glass to glass by 0.6 to 1.2 V, depending on the layer, so only the mean of many is a prediction. A state's shares are as our DFT code divides it among the atoms, and another division would give other shares.", "caution": "Some of these results are doubtful; see the notes after them.", "zero_of_the_shifts": "The blank only adds HfO₂ to HfO₂, which should shift nothing, yet its vacuum step lies 0.26 ± 0.05 V from that of the stack with no layer, for an unknown cause. So the zero of these shifts is unsure by about that much, and those from the blank were mostly more negative than the measured ones.", "threshold_shift_of_all_cells_V": {"mean": -0.805, "standard_error": 0.084, "cells": 126, "mean_from_the_stack_with_no_layer": -0.534}, "r2SCAN": {"vacuum_step_hafnia_less_silica_eV": -2.726, "slab_gap_eV": 2.288, "highest_filled_state_shares": {"O": 0.93, "Si": 0.05, "Hf": 0.0, "Dy": 0.0, "Ra": 0.02}, "lowest_empty_state_shares": {"O": 0.44, "Si": 0.0, "Hf": 0.56, "Dy": 0.0, "Ra": 0.0}, "threshold_shift_V": 0.949, "largest_force_left_eV_per_angstrom": 0.098, "dopants": {"Dy": {"effective_coordination_number": 5.71, "oxygen_bond_angstrom": 2.287, "share_of_its_oxygens_on_Si": 0.39, "share_of_its_oxygens_on_Hf": 0.67}, "Ra": {"effective_coordination_number": 7.81, "oxygen_bond_angstrom": 2.887, "share_of_its_oxygens_on_Si": 0.43, "share_of_its_oxygens_on_Hf": 0.64}}, "Si_O_Si_bridges": 41, "oxygens_on_one_Si": 14, "O_O_bonds": 0}, "structure_from_the_learned_potentials": {"cell_angstrom": [10.5, 10.5, 30.0], "elements": "O O Si O Si Si Si O O O O Si O O O O O O O Si O Si O Si O Si Si O O Si O Si O O O O O Si O O Si O Si Si O O Si O O O O Si Si O O O Si O Si O O O O O O O O Si O Si Si O O O O O Hf O O Hf Hf Hf O O Hf O O O O O Hf O O Hf Hf Hf Hf O O O O O Hf O Hf O O O Hf O O O O O O O Hf Hf Hf Hf Hf O Hf Hf O O O O O O Hf O O Hf O O O Hf O O Hf O O O O Dy Ra O Ra Dy O O Ra O O O Dy Dy O O O Ra", "tags": "101011100100100101101010100100100100001110111010000001001110011101100010112121111111211222211212121111211221211222221111112121111111211112211111111111111111111111", "positions_angstrom": [[1.2, 3.987, 13.378], [4.858, 1.587, 7.651], [5.018, 6.875, 9.505], [4.294, 5.002, 6.73], [0.036, 2.835, 13.14], [1.595, 5.502, 12.99], [0.77, 9.241, 16.289], [9.667, 4.363, 6.134], [8.791, 8.791, 8.277], [0.127, 2.222, 11.618], [9.619, 6.216, 7.797], [8.195, 3.984, 6.755], [4.389, 6.047, 10.736], [8.882, 0.385, 5.183], [7.023, 5.058, 6.399], [0.849, 5.929, 11.651], [2.601, 3.229, 5.918], [3.435, 1.319, 10.017], [8.304, 2.369, 10.587], [2.325, 1.642, 6.019], [1.462, 5.064, 16.517], [7.65, 1.052, 6.028], [2.329, 10.326, 12.133], [9.894, 7.629, 8.534], [4.905, 10.274, 11.401], [5.708, 5.776, 6.986], [1.197, 8.036, 6.258], [1.252, 6.497, 14.235], [0.794, 8.129, 7.855], [0.125, 5.529, 6.704], [5.841, 8.103, 10.207], [8.999, 10.402, 8.283], [2.305, 1.253, 7.622], [9.108, 3.488, 13.594], [0.942, 1.291, 5.276], [7.701, 0.554, 7.58], [5.988, 5.991, 8.574], [3.509, 1.893, 8.529], [6.798, 8.946, 12.619], [4.643, 7.822, 12.613], [4.6, 6.155, 12.336], [0.524, 9.231, 5.405], [5.551, 8.817, 11.614], [3.526, 0.69, 11.491], [0.877, 7.618, 16.616], [8.339, 3.732, 8.352], [0.674, 6.226, 15.735], [3.242, 3.494, 8.538], [4.696, 9.592, 7.095], [5.389, 7.23, 6.325], [7.774, 2.646, 5.976], [4.857, 0.524, 6.393], [4.173, 8.086, 7.002], [9.088, 4.956, 10.614], [3.883, 7.493, 8.496], [3.593, 0.827, 5.41], [7.971, 3.883, 9.984], [5.803, 5.494, 13.175], [9.799, 6.265, 11.229], [1.544, 5.079, 7.364], [6.196, 0.616, 5.495], [8.9, 0.379, 12.276], [3.221, 5.534, 12.949], [9.948, 7.435, 10.127], [0.556, 6.672, 5.637], [9.53, 0.33, 9.75], [0.955, 10.05, 17.681], [10.387, 0.167, 5.763], [2.803, 8.039, 6.142], [2.924, 4.26, 7.133], [9.402, 1.281, 11.046], [10.269, 0.291, 7.373], [2.529, 2.796, 22.076], [8.413, 1.061, 22.005], [6.039, 4.482, 22.994], [5.77, 2.172, 15.574], [1.764, 6.228, 23.97], [4.994, 6.328, 21.459], [8.61, 8.555, 17.947], [8.693, 4.555, 19.935], [4.596, 8.109, 17.409], [2.439, 0.644, 14.013], [6.563, 4.109, 10.639], [8.45, 7.86, 21.901], [9.449, 0.98, 23.748], [5.969, 9.564, 16.669], [0.044, 1.059, 19.962], [6.037, 0.982, 23.001], [8.235, 2.73, 24.095], [3.094, 7.98, 23.932], [6.927, 6.234, 22.375], [2.937, 1.767, 15.757], [0.105, 4.011, 20.297], [1.764, 9.726, 23.974], [3.913, 8.049, 22.041], [6.928, 2.731, 22.376], [1.295, 2.494, 20.44], [8.233, 6.224, 24.091], [7.066, 5.729, 20.36], [8.65, 4.126, 18.012], [6.2, 7.233, 18.29], [0.497, 8.676, 19.966], [9.451, 4.48, 23.735], [4.421, 10.28, 14.553], [4.565, 0.798, 16.342], [3.09, 0.978, 23.921], [0.013, 2.722, 23.032], [7.531, 7.648, 15.103], [6.928, 9.732, 22.379], [8.413, 4.434, 22.042], [2.623, 6.218, 22.14], [8.233, 9.726, 24.101], [0.012, 6.227, 23.035], [0.011, 9.726, 23.044], [6.037, 7.982, 23.002], [0.724, 4.475, 24.808], [4.027, 4.576, 22.178], [4.026, 0.862, 22.134], [8.017, 9.93, 16.617], [5.212, 5.846, 19.39], [4.218, 2.706, 19.356], [3.807, 6.342, 17.978], [9.449, 7.98, 23.744], [9.121, 8.236, 19.887], [3.092, 4.482, 23.92], [4.634, 7.511, 15.555], [8.272, 1.08, 17.789], [2.586, 9.755, 22.124], [3.057, 0.999, 20.22], [3.532, 9.781, 17.789], [5.852, 8.797, 14.55], [5.058, 9.743, 21.498], [0.724, 0.98, 24.817], [8.554, 1.044, 19.862], [3.658, 4.574, 20.182], [9.794, 9.565, 15.625], [5.25, 1.576, 18.144], [1.763, 2.727, 23.968], [0.723, 7.974, 24.816], [7.731, 9.797, 20.335], [2.181, 9.76, 19.356], [2.269, 2.904, 18.754], [7.559, 2.732, 20.261], [4.99, 2.645, 21.341], [9.6, 5.891, 15.616], [8.869, 9.104, 13.455], [1.553, 6.103, 19.227], [3.284, 8.192, 20.008], [0.472, 2.596, 16.676], [7.949, 5.496, 14.003], [6.95, 4.868, 15.928], [3.734, 1.794, 12.677], [4.13, 4.735, 15.561], [0.627, 1.656, 14.124], [5.509, 4.115, 18.473], [9.34, 6.377, 19.248], [6.929, 3.01, 17.187], [8.052, 6.408, 17.12], [7.426, 10.26, 14.722], [1.789, 9.622, 15.12], [9.056, 6.882, 12.554], [6.44, 2.217, 12.684]]}, "structure_after_r2SCAN": {"cell_angstrom": [10.5, 10.5, 30.0], "elements": "O O Si O Si Si Si O O O O Si O O O O O O O Si O Si O Si O Si Si O O Si O Si O O O O O Si O O Si O Si Si O O Si O O O O Si Si O O O Si O Si O O O O O O O O Si O Si Si O O O O O Hf O O Hf Hf Hf O O Hf O O O O O Hf O O Hf Hf Hf Hf O O O O O Hf O Hf O O O Hf O O O O O O O Hf Hf Hf Hf Hf O Hf Hf O O O O O O Hf O O Hf O O O Hf O O Hf O O O O Dy Ra O Ra Dy O O Ra O O O Dy Dy O O O Ra", "tags": "101011100100100101101010100100100100001110111010000001001110011101100010112121111111211222211212121111211221211222221111112121111111211112211111111111111111111111", "positions_angstrom": [[1.202, 3.928, 13.307], [4.858, 1.587, 7.651], [5.006, 6.856, 9.489], [4.294, 5.002, 6.73], [0.04, 2.779, 13.085], [1.579, 5.454, 12.945], [0.683, 9.11, 16.188], [9.667, 4.363, 6.134], [8.791, 8.791, 8.277], [0.136, 2.174, 11.565], [9.619, 6.216, 7.797], [8.195, 3.984, 6.755], [4.374, 6.015, 10.704], [8.882, 0.385, 5.183], [7.023, 5.058, 6.399], [0.857, 5.922, 11.608], [2.601, 3.229, 5.918], [3.441, 1.305, 10.007], [8.305, 2.343, 10.546], [2.325, 1.642, 6.019], [1.376, 4.931, 16.443], [7.65, 1.052, 6.028], [2.315, 10.233, 12.053], [9.894, 7.629, 8.534], [4.92, 10.263, 11.383], [5.708, 5.776, 6.986], [1.197, 8.036, 6.258], [1.203, 6.414, 14.199], [0.794, 8.129, 7.855], [0.125, 5.529, 6.704], [5.834, 8.085, 10.167], [8.999, 10.402, 8.283], [2.305, 1.253, 7.622], [9.11, 3.423, 13.534], [0.942, 1.291, 5.276], [7.701, 0.554, 7.58], [5.988, 5.991, 8.574], [3.509, 1.893, 8.529], [6.786, 8.842, 12.56], [4.594, 7.808, 12.551], [4.571, 6.134, 12.301], [0.524, 9.231, 5.405], [5.531, 8.791, 11.564], [3.504, 0.64, 11.463], [0.788, 7.502, 16.565], [8.339, 3.732, 8.352], [0.604, 6.103, 15.679], [3.242, 3.494, 8.538], [4.696, 9.592, 7.095], [5.389, 7.23, 6.325], [7.774, 2.646, 5.976], [4.857, 0.524, 6.393], [4.173, 8.086, 7.002], [9.133, 4.918, 10.596], [3.883, 7.493, 8.496], [3.593, 0.827, 5.41], [7.987, 3.87, 9.982], [5.778, 5.514, 13.15], [9.801, 6.245, 11.211], [1.544, 5.079, 7.364], [6.196, 0.616, 5.495], [8.85, 0.376, 12.249], [3.201, 5.507, 12.912], [9.932, 7.435, 10.128], [0.556, 6.672, 5.637], [9.54, 0.293, 9.746], [0.86, 9.96, 17.562], [10.387, 0.167, 5.763], [2.803, 8.039, 6.142], [2.924, 4.26, 7.133], [9.392, 1.259, 11.019], [10.269, 0.291, 7.373], [2.338, 2.619, 22.001], [8.219, 0.897, 21.933], [5.851, 4.31, 22.909], [5.693, 2.029, 15.517], [1.576, 6.057, 23.886], [4.812, 6.162, 21.381], [8.487, 8.437, 17.899], [8.571, 4.413, 19.871], [4.526, 7.943, 17.297], [2.392, 0.526, 13.951], [6.6, 4.124, 10.671], [8.275, 7.684, 21.827], [9.261, 0.808, 23.664], [5.885, 9.416, 16.601], [-0.209, 0.984, 19.862], [5.849, 0.81, 22.916], [8.047, 2.558, 24.01], [2.906, 7.808, 23.847], [6.739, 6.062, 22.291], [2.864, 1.604, 15.716], [-0.031, 3.915, 20.304], [1.576, 9.554, 23.889], [3.719, 7.877, 21.945], [6.74, 2.559, 22.291], [1.092, 2.353, 20.363], [8.045, 6.052, 24.006], [6.896, 5.542, 20.301], [8.546, 3.955, 17.97], [6.105, 7.051, 18.222], [0.33, 8.556, 19.858], [9.263, 4.308, 23.651], [4.352, 10.124, 14.495], [4.501, 0.655, 16.262], [2.902, 0.806, 23.837], [-0.175, 2.55, 22.947], [7.461, 7.557, 15.103], [6.74, 9.56, 22.294], [8.234, 4.254, 21.971], [2.437, 6.043, 22.069], [8.045, 9.554, 24.017], [-0.176, 6.056, 22.95], [-0.177, 9.554, 22.959], [5.849, 7.81, 22.918], [0.536, 4.303, 24.724], [3.84, 4.417, 22.085], [3.836, 0.692, 22.051], [7.915, 9.774, 16.519], [5.051, 5.681, 19.286], [4.031, 2.543, 19.265], [3.704, 6.216, 17.886], [9.262, 7.808, 23.659], [8.971, 8.09, 19.8], [2.904, 4.31, 23.836], [4.565, 7.355, 15.455], [8.109, 0.936, 17.688], [2.394, 9.589, 22.059], [2.87, 0.822, 20.14], [3.431, 9.583, 17.724], [5.781, 8.644, 14.461], [4.869, 9.574, 21.426], [0.536, 0.808, 24.733], [8.327, 0.884, 19.75], [3.5, 4.409, 20.1], [9.698, 9.431, 15.546], [5.11, 1.415, 18.101], [1.575, 2.555, 23.884], [0.535, 7.802, 24.731], [7.54, 9.633, 20.284], [2.054, 9.597, 19.233], [2.072, 2.75, 18.701], [7.372, 2.571, 20.186], [4.805, 2.467, 21.261], [9.527, 5.792, 15.546], [8.825, 9.06, 13.378], [1.406, 5.933, 19.091], [3.108, 8.025, 19.964], [0.336, 2.443, 16.571], [7.913, 5.392, 13.929], [6.904, 4.725, 15.853], [3.683, 1.713, 12.675], [4.048, 4.589, 15.44], [0.605, 1.574, 14.046], [5.317, 3.953, 18.366], [9.175, 6.232, 19.201], [6.799, 2.884, 17.14], [7.964, 6.261, 17.035], [7.343, 10.154, 14.64], [1.681, 9.477, 14.998], [9.042, 6.83, 12.539], [6.454, 2.07, 12.64]]}, "notes_on_the_results": {"known_limit": "Where our DFT code holds a lanthanide's 4f shell in the core, it uses pslibrary's PAW files with an added f projector. That projector was set by agreement with VASP, so a repeat in VASP isn't wholly independent. "}, "run_times": ["melt and quench of 2 cells with the learned potential PET-MAD, 64 runs (162 atoms): 3,016 to 5,166 s each on 4 vCPUs (AMD EPYC, Intel Xeon).", "r²SCAN relaxation in our DFT code, 126 runs (162 atoms): 286 to 3,027 s each on 16 vCPUs (AMD EPYC, Intel Xeon).", "HSE06 single point in our DFT code, 4 runs (162 atoms): 567 to 840 s each on 16 vCPUs (AMD EPYC)."]}